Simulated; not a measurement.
{"formula": "Ba2AsSe3Br", "space_group": "Pnma", "property": "point defect", "of": {"defect": "Ge on As's site"}, "method": {"name": "r²SCAN+rVV10 supercell at one k-point, searched from several starting structures in PBEsol, corrected for its size, and set against HSE06's band edges", "program": "VASP 6.6.1, with our DFT code for the band edges and the permittivity, and pydefect 0.10.1 for the correction", "known_error": "Twenty donors' levels were 0.15 eV from measured ones on average, but the seven deeper than 0.1 eV were 0.4 off and the worst 1.4, and localised holes were up to 0.8 eV too deep; formation energies were 0.5 eV off for Schottky and Frenkel pairs, nearly all in halides, and a like calculation of neutral oxygen vacancies was 0.8 eV off."}, "notes": ["Charges from +1 to −1 were calculated, in a supercell of 56 atoms whose images lie 12.3 Å apart. There, at one mean-value k-point, away from Γ, VASP relaxed nine defect structures with PBEsol, and then, with r²SCAN+rVV10, the best at each charge that the defect held. A relaxation stops, often at its first step in the second functional, once it is predicted to gain under 4 meV more in the first or 8 meV in the second, and that gain is counted. One that runs out of steps may have up to 50 meV left. The size correction (after Kumagai and Oba) uses a static permittivity of 9 to 25 by axis.", "The remaining notes are on the crystal's structure and ground state.", "The gap in r²SCAN+rVV10 is typically 20 to 30% too narrow, by our tests."], "caution": "Some of these results are doubtful; see the notes after them.", "structure": {"cell": {"a": 12.281, "b": 7.091, "c": 9.993}, "sites": [["Ba", "4c", 0.1291, 0.25, 0.1421], ["Ba", "4c", 0.1592, 0.25, 0.6901], ["As", "4c", 0.4117, 0.25, 0.9715], ["Se", "4c", 0.395, 0.25, 0.2089], ["Se", "8d", 0.209, 0.0017, 0.4175], ["Br", "4c", 0.4479, 0.25, 0.6081]], "relaxed_in": "r²SCAN+rVV10", "starting_structure": "a calculated one from the Open Quantum Materials Database"}, "values": {"host_band_gap_eV": 2.59, "stable_charges": [1, 0, -1], "transition_levels": [{"charges": "+1/0", "above_valence_band_eV": null, "below_conduction_band_eV": null}, {"charges": "0/-1", "above_valence_band_eV": 1.01, "below_conduction_band_eV": 1.58, "kind": "hole localised at the defect"}], "formation_energy_with_fermi_level_at_valence_band_top_eV": {"+1": 0.89, "0": 1.01, "-1": 2.02}, "formation_energy_with_fermi_level_in_mid_gap_eV": 0.72, "growth_for_these_energies": {"favours_the_defect": "most", "chemical_potentials_from_elements_at_0_K_eV": {"Ge": -0.6, "As": 0.0}, "in_equilibrium_with": ["elemental As", "solid BaBr₂ from the Materials Project", "solid Ba₂GeSe₄ from the Materials Project"]}, "unpaired_electrons": {"+1": 0, "0": 1, "-1": 0}}, "ground_state": {"method": "r²SCAN+rVV10", "program": "our DFT code", "energy_above_hull_meV_per_atom": 0, "magnetic_order": "none"}, "notes_on_the_results": {"notes": ["Aligned by the mean electrostatic potential, HSE06's valence-band top lies 0.31 eV below r²SCAN+rVV10's, and its conduction-band bottom 0.24 eV above r²SCAN+rVV10's, whose gap is 2.04 eV with the supercell's settings. Unless it is said below, a deep level stays put while those edges move, so its depth changes by that edge's shift.", "The level (+1/0) isn't settled, since if the localised hole comes out too deep, it comes out too near the valence band. The crossing (+1/−1) doesn't depend on that, and lies 0.57 eV above the valence-band top. At the level (0/−1) the hole is localised on and around one Ge (one with 3 Se neighbours). Its energy is taken from the orbital that it empties, in the distorted cell with that orbital filled, since r²SCAN would spread it out, and moves with the valence-band top from r²SCAN to HSE06. In our tests holes that spread this far over their neighbours came out 0.2 to 0.3 eV too deep in a cell of the usual size.", "At a charge of −1, it has 3 Se at 2.47 Å, where As had 3 Se at 2.38 Å. At a charge of +1, it has 3 Se at 2.36 to 2.65 Å, where As had 3 Se at 2.38 Å, and lies 0.8 Å off the site, and two Se have formed a bond of 2.42 Å. At a charge of 0 the defect has the localised hole. 34% of its orbital is on one Ge, with 47% in all on three Se nearby. The Ge's 3 bonds to Se, of 2.47 Å, shorten by 0.10 Å. The Ge moves 0.26 Å relative to those neighbours.", "The following capture's numbers are only for information, and aren't settled, since the carrier is loosely trapped, and in GaN such a one's emission came out 0.8 eV too low. At a charge of 0 the defect can capture an electron from the conduction-band bottom, which frees 1.58 eV. The atoms then move, by 3.6 amu^½ Å in mass-weighted distance, and give 0.58 eV to phonons, so the emission peaks at 1.01 eV. Of that relaxation, 0.16 eV is the correction for the cell's size, mostly for the ions' polarisation beyond it. The motion and its forces are only those within the cell. By the forces that set off that motion, the phonons' mean energy is 25 meV, and so the Huang–Rhys factor is 23. That makes the band 0.28 eV wide at half its height in the cold, and 0.42 eV at 300 K. The two states' parabolas cross 0.44 eV up, which is the classical barrier to capture without light. Any error in HSE06's gap passes into these energies.", "These numbers aren't settled, and are only for information. Counted from the valence-band top, the runs put the level (+1/0) at 0.12 eV.", "Br₂ is taken as no richer than at 1000 K and 1 bar, and all else is at 0 K. With the Fermi level less than 0.57 eV below the conduction-band bottom its energy is below zero, so it would form until it had pushed the Fermi level back.", "Only the nearest neighbours are listed, so longer bonds may be left out. HSE06 often makes so wide a gap too narrow, by a few tenths of an eV or, in the widest, by over 2 eV, so levels may lie further from one edge or both than is given, and one just inside the true gap may be missed. The edges' error also passes into the formation energies of charged states, and of those with a shallow or localised carrier."]}, "run_times": {"this_property": ["Our DFT code, r²SCAN single point (28 atoms, 12 k-points): 19 s on 4 vCPUs (Intel Xeon).", "Our DFT code, r²SCAN single point (28 atoms, 54 k-points): 11 s on 16 vCPUs (AMD EPYC).", "Our DFT code, r²SCAN single point with band energies, 3 runs (28 atoms): from 14 s (24 k-points, bands at 4 k-points) to 52 s (12 k-points, bands at 49 k-points) on 16 vCPUs (Intel Xeon), summing to 99 s.", "Our DFT code, HSE06 single point with band energies (28 atoms, 12 k-points, bands at 3 k-points): 6.1 min on 32 vCPUs (Intel Xeon).", "Our DFT code, r²SCAN DFPT Γ-point phonons, permittivity and Born charges with their ground state (28 atoms, 24 k-points, 72-point k-mesh for the density and further k-points of its own for the field's response): 9.6 min on 16 vCPUs (Intel Xeon).", "Our DFT code, r²SCAN DFPT Γ-point phonons with their ground state (28 atoms, 72 k-points): 7.7 min on 16 vCPUs (Intel Xeon).", "pydefect, finite-size charge corrections, 16 runs: 2 to 4 s each on 4 vCPUs, summing to 37 s.", "Its runs, timed or not, include those on the perfect crystal, and any on an element, but not those behind its hull of competing phases."]}}